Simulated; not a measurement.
{"material": "amorphous Hf₀.₆Si₀.₄O₂ on monolayer WSe₂", "family": "amorphous insulators on monolayer channels", "design": {"channel": "WSe2", "host": "Hf", "guest": "Si", "share": 0.4, "nitrogen": 0}, "what": "one cell of amorphous Hf₀.₆Si₀.₄O₂", "formula": "Hf21O70Si14", "method": "Quenched from the melt with the learned potential PET-MAD, which also gave the vibrations, and relaxed with its cell in r²SCAN (our DFT code). The gap with vibrations is from one snapshot, so its difference from the gap at rest is noisy. A gap is at Γ. It passes over one filled level for every 20 anions, and up to as many empty ones that are spread over fewer than ten atoms. The optical permittivity is from r²SCAN in VASP.", "check_against_measurements": {"summary": "This method failed its check, against 20 barriers for holes by photoemission on MoS₂ and WS₂ of one or more layers. A change of insulator was 1.31 eV off (root mean square), where 0.5 was allowed and predicting no change gives 1.28. The values were 1.0 eV off, and the worst, one each of TiO₂ and ZnO, 2.5 eV. Three changes of channel on silica were 0.95 eV off, against 0.57. Six conduction edges by internal photoemission were from 0.4 eV too low to 1.4 eV too high. These figures are from before hydrogen was tethered to the anions in the melt. The channel's gap, which the barrier for electrons subtracts, is unchecked, as are the density, the permittivity and the bonds.", "properties": {}}, "caveats": ["By our own rule, a cell is partly crystallised if its cations' strongest Bragg peak is over half a perfect crystal's. Glassy ones have 0.15 to 0.4 of it, and some lie between.", "The hybrid's gaps of these glasses can miss those of real films by about 2 eV either way. Silica's is 9.9 eV against a measured 8.9 (Afanas'ev and Stesmans, 2000)."], "quench_ps": 13.8, "partly_crystallised": false, "density_g_cm3": 5.526, "optical_permittivity_zz": 2.969, "gap_ev": {"r2scan": 4.824, "hse06": 5.925, "dielectric_dependent_pbe0": 7.53, "dielectric_dependent_pbe0_with_vibrations": 7.202}, "cations": {"Hf": {"anions_around": 5.762, "median_bond_angstrom": 2.086}, "Si": {"anions_around": 4.071, "median_bond_angstrom": 1.627}}, "largest_force_left_ev_angstrom": 0.03, "structure_from_learned_potential": {"lattice_angstrom": [[11.737, 0.0, 0.0], [0.0, 11.737, 0.0], [0.0, 0.0, 11.737]], "sites_fractional": [["O", 0.2634, 0.6489, 0.0311], ["O", 0.363, 0.6073, 0.8339], ["O", 0.967, 0.249, 0.6863], ["O", 0.509, 0.1981, 0.2211], ["O", 0.6439, 0.7806, 0.0771], ["O", 0.5043, 0.9974, 0.1265], ["O", 0.4447, 0.0373, 0.6506], ["Si", 0.179, 0.6189, 0.132], ["Si", 0.3082, 0.6899, 0.5824], ["O", 0.3285, 0.2226, 0.6955], ["Hf", 0.5074, 0.5598, 0.7386], ["O", 0.0895, 0.2763, 0.1381], ["O", 0.2626, 0.1671, 0.0523], ["Si", 0.1789, 0.699, 0.3708], ["Si", 0.4742, 0.0646, 0.2412], ["O", 0.4242, 0.3342, 0.0664], ["Hf", 0.1803, 0.0718, 0.925], ["O", 0.9566, 0.8478, 0.0123], ["O", 0.8938, 0.0169, 0.8981], ["O", 0.6229, 0.0175, 0.8619], ["Hf", 0.228, 0.5086, 0.7975], ["Hf", 0.5817, 0.9204, 0.0078], ["Hf", 0.7429, 0.1236, 0.9412], ["O", 0.6919, 0.5837, 0.1578], ["O", 0.5638, 0.6001, 0.3729], ["O", 0.3796, 0.3099, 0.496], ["Hf", 0.9431, 0.6314, 0.7994], ["O", 0.9152, 0.0481, 0.2585], ["O", 0.853, 0.7422, 0.1643], ["O", 0.0976, 0.6021, 0.8411], ["Hf", 0.8134, 0.5182, 0.5769], ["O", 0.2485, 0.2731, 0.2835], ["O", 0.5428, 0.27, 0.6634], ["O", 0.1807, 0.4806, 0.1641], ["Si", 0.0539, 0.3012, 0.7798], ["O", 0.2123, 0.0491, 0.6224], ["Hf", 0.7064, 0.3757, 0.762], ["O", 0.9144, 0.0944, 0.4852], ["O", 0.2345, 0.3978, 0.9225], ["Hf", 0.0659, 0.3797, 0.2721], ["O", 0.3916, 0.4349, 0.3123], ["O", 0.316, 0.0467, 0.8314], ["O", 0.2504, 0.8097, 0.6147], ["Si", 0.6486, 0.7007, 0.4167], ["Hf", 0.1934, 0.1179, 0.2089], ["Hf", 0.4192, 0.681, 0.9746], ["Hf", 0.2138, 0.9305, 0.5009], ["O", 0.9875, 0.2462, 0.36], ["O", 0.9939, 0.3644, 0.8883], ["O", 0.8296, 0.5006, 0.755], ["Si", 0.9812, 0.1025, 0.366], ["O", 0.2947, 0.6714, 0.4449], ["Hf", 0.5948, 0.1082, 0.7115], ["Si", 0.3195, 0.084, 0.6993], ["O", 0.7276, 0.205, 0.7877], ["O", 0.9473, 0.4228, 0.4936], ["O", 0.6128, 0.3856, 0.1488], ["O", 0.8771, 0.6356, 0.9625], ["O", 0.7708, 0.4006, 0.9602], ["O", 0.755, 0.638, 0.4785], ["O", 0.9357, 0.431, 0.1828], ["O", 0.0986, 0.9369, 0.862], ["Si", 0.7172, 0.7194, 0.1754], ["Hf", 0.9149, 0.0144, 0.0959], ["O", 0.445, 0.8407, 0.9524], ["O", 0.0906, 0.0344, 0.0887], ["O", 0.875, 0.1835, 0.0483], ["O", 0.1221, 0.3982, 0.7017], ["O", 0.687, 0.7656, 0.3002], ["O", 0.1144, 0.0603, 0.3608], ["Hf", 0.0912, 0.5121, 0.5424], ["Si", 0.3071, 0.3541, 0.3854], ["O", 0.4355, 0.6665, 0.6266], ["O", 0.4837, 0.5701, 0.0924], ["O", 0.0843, 0.6002, 0.3979], ["O", 0.964, 0.6026, 0.6226], ["O", 0.2208, 0.5884, 0.6317], ["O", 0.3896, 0.4349, 0.6929], ["Si", 0.9354, 0.7141, 0.0588], ["O", 0.0506, 0.6573, 0.103], ["O", 0.5911, 0.7981, 0.4937], ["Hf", 0.9161, 0.3485, 0.0362], ["O", 0.7447, 0.9951, 0.0606], ["Si", 0.5393, 0.2716, 0.1089], ["O", 0.6552, 0.0363, 0.5828], ["O", 0.5755, 0.4237, 0.8564], ["O", 0.9265, 0.801, 0.7936], ["O", 0.5491, 0.0225, 0.3475], ["O", 0.1844, 0.4056, 0.4297], ["Hf", 0.525, 0.5067, 0.2429], ["Hf", 0.9036, 0.2581, 0.5363], ["Si", 0.9685, 0.9014, 0.8761], ["Hf", 0.5285, 0.952, 0.4958], ["O", 0.3367, 0.0518, 0.2538], ["Hf", 0.258, 0.3397, 0.0713], ["O", 0.1282, 0.8215, 0.4006], ["O", 0.222, 0.6894, 0.2411], ["O", 0.1209, 0.1958, 0.8365], ["O", 0.5766, 0.6314, 0.8923], ["O", 0.6144, 0.2043, 0.0164], ["Hf", 0.6406, 0.5095, 0.0011], ["O", 0.3667, 0.9336, 0.4539], ["Si", 0.412, 0.3116, 0.6334], ["O", 0.6442, 0.5084, 0.6524], ["O", 0.7664, 0.3418, 0.5875]]}, "structure_after_r2scan": {"lattice_angstrom": [[12.003, 0.44, -0.043], [0.44, 11.755, 0.016], [-0.043, 0.016, 11.221]], "sites_fractional": [["O", 0.2558, 0.604, 0.9825], ["O", 0.3615, 0.6395, 0.7998], ["O", 0.0416, 0.2529, 0.6946], ["O", 0.463, 0.2058, 0.2386], ["O", 0.6845, 0.7941, 0.0442], ["O", 0.503, 0.995, 0.1595], ["O", 0.4676, 0.0213, 0.6676], ["Si", 0.1838, 0.587, 0.1006], ["Si", 0.3241, 0.6788, 0.5537], ["O", 0.3409, 0.2048, 0.7265], ["Hf", 0.505, 0.5437, 0.7311], ["O", 0.0821, 0.2602, 0.1361], ["O", 0.2657, 0.1322, 0.0615], ["Si", 0.2101, 0.6958, 0.3338], ["Si", 0.4623, 0.07, 0.272], ["O", 0.3804, 0.3305, 0.0567], ["Hf", 0.1705, 0.0533, 0.9275], ["O", 0.95, 0.8547, 0.0189], ["O", 0.869, 0.0308, 0.9138], ["O", 0.6102, 0.0448, 0.891], ["Hf", 0.2259, 0.547, 0.792], ["Hf", 0.584, 0.9315, 0.0249], ["Hf", 0.7204, 0.1525, 0.9752], ["O", 0.7108, 0.5814, 0.112], ["O", 0.5482, 0.6079, 0.367], ["O", 0.3416, 0.2929, 0.5156], ["Hf", 0.9328, 0.6571, 0.7859], ["O", 0.9123, 0.0358, 0.2845], ["O", 0.8651, 0.7249, 0.1734], ["O", 0.0931, 0.6498, 0.8042], ["Hf", 0.8174, 0.5139, 0.5715], ["O", 0.2262, 0.2592, 0.2982], ["O", 0.5322, 0.2575, 0.6441], ["O", 0.1619, 0.455, 0.1306], ["Si", 0.0917, 0.3349, 0.7998], ["O", 0.2588, 0.0473, 0.5841], ["Hf", 0.7285, 0.3879, 0.7826], ["O", 0.9382, 0.0957, 0.5192], ["O", 0.2013, 0.397, 0.8793], ["Hf", 0.0597, 0.3652, 0.2823], ["O", 0.3681, 0.4184, 0.3271], ["O", 0.2943, 0.0126, 0.82], ["O", 0.2527, 0.7991, 0.5649], ["Si", 0.6506, 0.6865, 0.3978], ["Hf", 0.1855, 0.1075, 0.2154], ["Hf", 0.4128, 0.6957, 0.9578], ["Hf", 0.2628, 0.932, 0.4525], ["O", 0.9938, 0.2315, 0.3671], ["O", 0.9889, 0.3752, 0.8923], ["O", 0.8306, 0.5247, 0.759], ["Si", 0.9861, 0.0889, 0.3866], ["O", 0.326, 0.6489, 0.4074], ["Hf", 0.6048, 0.1154, 0.7202], ["Si", 0.3362, 0.0671, 0.6976], ["O", 0.7216, 0.2143, 0.8043], ["O", 0.9598, 0.427, 0.4857], ["O", 0.5398, 0.4149, 0.1744], ["O", 0.9117, 0.6379, 0.9614], ["O", 0.7609, 0.3916, 0.9713], ["O", 0.753, 0.5971, 0.4366], ["O", 0.9324, 0.4317, 0.1922], ["O", 0.0678, 0.9501, 0.8517], ["Si", 0.732, 0.7105, 0.1495], ["Hf", 0.9042, 0.0193, 0.1107], ["O", 0.4517, 0.8502, 0.9692], ["O", 0.0811, 0.0298, 0.0956], ["O", 0.8658, 0.1912, 0.0707], ["O", 0.1116, 0.4419, 0.6964], ["O", 0.6728, 0.7501, 0.2721], ["O", 0.1159, 0.0411, 0.3695], ["Hf", 0.0852, 0.539, 0.5362], ["Si", 0.2851, 0.3423, 0.395], ["O", 0.4494, 0.6478, 0.5967], ["O", 0.4695, 0.6069, 0.101], ["O", 0.1058, 0.638, 0.3907], ["O", 0.9447, 0.6219, 0.6008], ["O", 0.235, 0.5884, 0.6062], ["O", 0.385, 0.4266, 0.7054], ["Si", 0.9511, 0.7186, 0.0645], ["O", 0.0751, 0.6752, 0.1103], ["O", 0.6345, 0.7856, 0.4955], ["Hf", 0.9124, 0.3495, 0.0434], ["O", 0.7341, 0.0179, 0.0918], ["Si", 0.4923, 0.2918, 0.1335], ["O", 0.678, 0.021, 0.6078], ["O", 0.5778, 0.4184, 0.8557], ["O", 0.8942, 0.8241, 0.7908], ["O", 0.546, 0.0488, 0.3831], ["O", 0.1661, 0.4163, 0.423], ["Hf", 0.4357, 0.5525, 0.2679], ["Hf", 0.9463, 0.2614, 0.5579], ["Si", 0.9431, 0.9166, 0.8772], ["Hf", 0.5589, 0.9391, 0.5149], ["O", 0.3299, 0.0428, 0.2979], ["Hf", 0.2227, 0.3062, 0.0312], ["O", 0.2028, 0.8293, 0.3174], ["O", 0.2622, 0.6294, 0.2109], ["O", 0.1391, 0.2143, 0.8871], ["O", 0.5556, 0.6227, 0.8934], ["O", 0.5931, 0.2393, 0.0508], ["Hf", 0.6069, 0.4958, 0.0229], ["O", 0.4183, 0.8858, 0.4561], ["Si", 0.4012, 0.299, 0.6472], ["O", 0.6516, 0.4991, 0.6519], ["O", 0.8077, 0.3381, 0.6181]]}, "run_times": ["r²SCAN and HSE06 on the channel in our DFT code, 2 runs (3 to 12 atoms): 24 to 45 s each on 16 vCPUs (AMD EPYC, Intel Xeon).", "melt, quench and vibrations of the glass with PET-MAD, 6 runs (105 atoms): 1,187 to 1,259 s each on 4 vCPUs (Intel Xeon).", "r²SCAN relaxation of the glass in our DFT code, 6 runs (105 atoms): 178 to 429 s each on 16 vCPUs (AMD EPYC, Intel Xeon).", "levels of the glass in our DFT code, once with HSE06 and twice with dielectric-dependent PBE0, 6 runs (105 atoms): 356 to 573 s each on 16 vCPUs (AMD EPYC, Intel Xeon).", "melt and quench of the film with PET-MAD, 16 runs (138 atoms): 2,014 to 2,903 s each on 4 vCPUs (AMD EPYC).", "relaxation of the sheet on the film with PET-MAD and D3, 16 runs (174 atoms): 457 to 804 s each on 4 vCPUs (AMD EPYC).", "r²SCAN+rVV10 relaxation of the stack in our DFT code, 16 runs (174 atoms): 129 to 276 s each on 16 vCPUs (AMD EPYC, Intel Xeon)."]}